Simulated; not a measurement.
{"formula": "Hf0.625Zr0.375O2", "space_group": "Pbca", "property": "random alloy", "of": {"alloy": "Hf1-xZrxO2", "x": 0.375}, "method": {"name": "r²SCAN on a special quasirandom cell of 120 atoms, at 0 K and without the entropy of mixing; the gap is HSE06's without spin–orbit coupling, self-consistent on one k-point, plus what a dense mesh adds in the end members, and with degenerate band edges averaged", "program": "The DFT code, and icet 4.0 for the arrangement", "known_error": "In our tests on crystals other than halides to which it gave 4 to 6 eV, HSE06 missed 14 measured band gaps by 0.4 eV on average, nearly always too narrow, and 28 edges of absorption by as much, either way; in 15 alloys, mostly of tetrahedral semiconductors, its bowing was 0.2 eV off on average."}, "notes": ["A point with no name holds a band edge of an end member, and in the alloy may lie on a valley's slope.", "The distances are means over each shared site's 7 nearest atoms.", "The formation energy is relative to ω-Zr (lower in r²SCAN than its usual form), hcp Hf and O₂ molecules.", "Our list of phases has no other structure of this formula, so none was compared.", "Coordinates of k are in the reciprocal axes of the conventional cell."], "values": {"band_gap_eV": 5.64, "band_gap_with_spin_orbit_eV": 5.63, "gap_type": "indirect", "valence_top_at": "Γ", "conduction_bottom_at": "near k = (0.36, 0, 0.19)", "least_direct_gap_eV": 5.84, "gaps_to_the_conduction_edge_at_other_points_eV": {"near k = (0.37, 0, 0)": 5.66}, "bowing_at_this_x_eV": 0.45, "end_members_gaps_in_this_structure_eV": {"HfO2": 5.97, "ZrO2": 5.38}, "mixing_energy_meV_per_atom": 0.4, "interaction_parameter_eV_per_shared_site": 0.005, "formation_energy_eV_per_atom": -3.764, "density_g_per_cm3": 8.83, "volume_Å3_per_atom": 11.14, "volume_above_vegards_law_percent": 0.0, "mean_nearest_neighbour_distances_Å": {"Hf–O": 2.15, "Zr–O": 2.16}}, "structure": {"cell": {"a": 5.077, "b": 10.042, "c": 5.245}, "sites": [[{"Hf": 0.625, "Zr": 0.375}, "8c", 0.2459, 0.1155, 0.0348], ["O", "8c", 0.0023, 0.0226, 0.7386], ["O", "8c", 0.1276, 0.7102, 0.3742]], "relaxed_in": "r²SCAN", "starting_structure": "one between the relaxed HfO2 and ZrO2, both begun in the structure of HfO2, which is a measured one from the Crystallography Open Database"}, "ground_state": {"method": "r²SCAN", "program": "dft", "energy_above_hull_meV_per_atom": 15}, "notes_on_the_results": {"notes": ["Among measured and predicted phases the hull is of HfO2 (P2_1/c) and ZrO2 (P2_1/c), and lies 15 meV per atom below the end members in this structure, from which the mixing energy is taken.", "The structure is the supercell's average, in HfO2's symmetry, and the atoms lie up to 0.02 Å from its sites. A learned potential took the relaxation's first steps, and DFT finished it."]}, "run_times": {"this_property": ["r²SCAN single point, 7 runs (24 atoms): from 9 s (24 k-points) to 52 s (144 k-points) on 4 vCPUs, summing to 2.7 min.", "r²SCAN relaxation (24 atoms, 48 k-points, 5 steps): 20 s on 4 vCPUs (Intel Xeon 6975P-C).", "r²SCAN relaxation, 2 runs (5 steps): 6 s (24 atoms, 48 k-points) and 1.9 min (120 atoms, 2×2×2 k-mesh) on 16 vCPUs (AMD EPYC).", "r²SCAN single point with band energies, 5 runs (24 atoms): from 7 s (5 k-points, bands at 3 k-points) to 40 s (48 k-points, bands at 76 k-points) on 4 vCPUs, summing to 79 s.", "r²SCAN single point with band energies, 3 runs: from 11 s (24 atoms, 48 k-points, bands at 38 k-points) to 33 s (120 atoms, 1 k-point, bands at 4 k-points) on 16 vCPUs, summing to 55 s.", "r²SCAN+SOC single point with band energies (24 atoms, 24 k-points, bands at 15 k-points): 31 s on 16 vCPUs (AMD EPYC).", "r²SCAN+SOC single point with band energies, 2 runs (24 atoms, 5 k-points, bands at 3 k-points): 19 to 22 s each on 4 vCPUs (AMD EPYC).", "The learned potential PET-MAD, first guess at the structure, which DFT may not use (24 atoms): 18 s on 4 vCPUs (AMD EPYC).", "The learned potential PET-MAD, relaxations of the shaken end members, with the choice of their supercell (120 atoms): 36 s on 4 vCPUs (AMD EPYC).", "HSE06 single point with band energies, 4 runs (24 atoms, bands at 3 k-points): from 23 s (18 k-points) to 45 s (5 k-points) on 16 vCPUs (AMD EPYC), summing to 2.1 min.", "icet and the learned potential PET-MAD, search for a special quasirandom structure, and its relaxation to start DFT from (120 atoms): 27 s on 4 vCPUs (AMD EPYC).", "HSE06 single point with unfolded bands (120 atoms, 1 k-point, bands at 3 k-points): 38 min on 16 vCPUs (AMD EPYC).", "Together these used 12 vCPU-hours.", "Of these, the runs added for a random alloy's supercell (methods run: r²SCAN, a learned potential, HSE06, r²SCAN+SOC) used 12 vCPU-hours.", "A calculation may also rest on runs that weren't added for it.", "Its runs, timed or not, include those on its pure end members."]}}